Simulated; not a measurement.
{"material": "amorphous B₀.₈Mg₀.₂O₁.₄ on GaN", "family": "amorphous insulators on GaN and silicon carbide", "design": {"channel": "GaN", "host": "B", "guest": "Mg", "share": 0.2, "nitrogen": 0}, "what": "one periodic stack of amorphous B₀.₈Mg₀.₂O₁.₄ and GaN(0001), with two interfaces", "formula": "Ga120Mg12B48H18N120O93", "method": "Quenched from the melt with the learned potential PET-MAD, and partly relaxed in r²SCAN with the channel's inner planes held. The barriers use this stack's line-up, HSE06 edges for the channel, and dielectric-dependent PBE0 edges for the vibrating glass. The channel is two mirrored halves, whose backs are capped with hydrogen and face each other across a gap.", "check_against_measurements": {"summary": "Barriers for holes were compared with 18 photoemission values from three groups, mostly of simple oxides on GaN. A change of insulator within one group's values was 0.63 eV off, against 1.03 eV for predicting no change, but among the metal oxides alone it was hardly better than predicting no change. Barriers for electrons failed the same check (1.6 eV off, no better than no change), and oxynitrides, the interface's own dipole and the other properties are unchecked.", "properties": {"barrier for holes": {"bar": "missed, with an error in a change of 0.63 eV, where 0.5 was allowed and predicting no change gives 1.03", "least_change_taken_as_resolved": "0.65 eV"}}, "failed": {"barrier for electrons": "an error in a change of 1.63 eV, against a bar of 0.50 and 1.60 for predicting no change"}}, "known_limit": "Against 12 measured cases on GaN and SiC, ten of this method's conduction edges were within about 0.8 eV, as often high as low. MgO's was about 3 eV too low, and that of an oxide of Al and Ti 1.5 eV too high. So a change in the barrier for electrons between insulators was no better than predicting none.", "caveats": ["By our own rule, a cell is partly crystallised if its cations' strongest Bragg peak is over half a perfect crystal's. Glassy ones have 0.15 to 0.4 of it, and some lie between.", "The hybrid's gaps of these glasses can miss those of real films by about 2 eV either way. Silica's is 9.9 eV against a measured 8.9 (Afanas'ev and Stesmans, 2000), and MgO's barriers on GaN are 2.3 eV for holes and 0.1 for electrons, against a measured 1.2 and 2.8 (Supardan and colleagues, 2019)."], "quench_ps": 13.8, "partly_crystallised": false, "strongest_bragg_peak_of_the_cations": 0.152, "barriers_ev": {"electrons": 4.144, "holes": 1.644}, "r2scan_gap_at_one_k_point_ev": 0.914, "largest_force_left_ev_angstrom": 0.228, "structure_from_learned_potential": {"lattice_angstrom": [[9.567, 5.524, 0.0], [-9.567, 5.524, 0.0], [0.0, 0.0, 51.045]], "sites_fractional": [["Ga", 0.0024, 0.5018, 0.547], ["Ga", 0.1723, 0.8392, 0.5485], ["Ga", 0.9977, 0.0039, 0.5507], ["Ga", 0.1675, 0.3384, 0.5507], ["Ga", 0.3383, 0.6684, 0.5487], ["Ga", 0.3331, 0.1691, 0.5515], ["Ga", 0.5118, 0.4995, 0.5513], ["Ga", 0.6698, 0.8375, 0.5503], ["Ga", 0.4978, 0.0015, 0.5473], ["Ga", 0.6661, 0.3339, 0.5486], ["Ga", 0.8422, 0.6652, 0.5522], ["Ga", 0.8355, 0.1672, 0.5474], ["N", 0.1703, 0.6688, 0.5367], ["N", 0.3345, 0.0071, 0.5359], ["N", 0.1669, 0.1704, 0.5386], ["N", 0.3416, 0.5003, 0.5384], ["N", 0.503, 0.8363, 0.5366], ["N", 0.4989, 0.3306, 0.5368], ["N", 0.6754, 0.6711, 0.5389], ["N", 0.8338, 0.0011, 0.5352], ["N", 0.6676, 0.168, 0.537], ["N", 0.8336, 0.499, 0.5366], ["N", 0.0025, 0.837, 0.5386], ["N", 0.0009, 0.3347, 0.5362], ["Ga", 0.1678, 0.6674, 0.4984], ["Ga", 0.3333, 0.0019, 0.4983], ["Ga", 0.1667, 0.1669, 0.4998], ["Ga", 0.3349, 0.4993, 0.4996], ["Ga", 0.5012, 0.8337, 0.4986], ["Ga", 0.4989, 0.3326, 0.499], ["Ga", 0.6682, 0.6674, 0.4999], ["Ga", 0.8334, 0.9995, 0.4981], ["Ga", 0.6669, 0.1671, 0.4985], ["Ga", 0.8328, 0.5003, 0.4986], ["Ga", 0.9995, 0.8339, 0.4996], ["Ga", 0.0004, 0.3331, 0.4982], ["N", 0.0, 0.5, 0.4862], ["N", 0.1667, 0.8333, 0.4862], ["N", 0.0, 0.0, 0.4862], ["N", 0.1667, 0.3333, 0.4862], ["N", 0.3333, 0.6667, 0.4862], ["N", 0.3333, 0.1667, 0.4862], ["N", 0.5, 0.5, 0.4862], ["N", 0.6667, 0.8333, 0.4862], ["N", 0.5, 0.0, 0.4862], ["N", 0.6667, 0.3333, 0.4862], ["N", 0.8333, 0.6667, 0.4862], ["N", 0.8333, 0.1667, 0.4862], ["Ga", 0.0, 0.5, 0.4479], ["Ga", 0.1667, 0.8333, 0.4479], ["Ga", 0.0, 0.0, 0.4479], ["Ga", 0.1667, 0.3333, 0.4479], ["Ga", 0.3333, 0.6667, 0.4479], ["Ga", 0.3333, 0.1667, 0.4479], ["Ga", 0.5, 0.5, 0.4479], ["Ga", 0.6667, 0.8333, 0.4479], ["Ga", 0.5, 0.0, 0.4479], ["Ga", 0.6667, 0.3333, 0.4479], ["Ga", 0.8333, 0.6667, 0.4479], ["Ga", 0.8333, 0.1667, 0.4479], ["N", 0.1667, 0.6667, 0.4354], ["N", 0.3333, 1.0, 0.4354], ["N", 0.1667, 0.1667, 0.4354], ["N", 0.3333, 0.5, 0.4354], ["N", 0.5, 0.8333, 0.4354], ["N", 0.5, 0.3333, 0.4354], ["N", 0.6667, 0.6667, 0.4354], ["N", 0.8333, 1.0, 0.4354], ["N", 0.6667, 0.1667, 0.4354], ["N", 0.8333, 0.5, 0.4354], ["N", 0.0, 0.8333, 0.4354], ["N", 1.0, 0.3333, 0.4354], ["Ga", 0.1667, 0.6667, 0.397], ["Ga", 0.3333, 1.0, 0.397], ["Ga", 0.1667, 0.1667, 0.397], ["Ga", 0.3333, 0.5, 0.397], ["Ga", 0.5, 0.8333, 0.397], ["Ga", 0.5, 0.3333, 0.397], ["Ga", 0.6667, 0.6667, 0.397], ["Ga", 0.8333, 1.0, 0.397], ["Ga", 0.6667, 0.1667, 0.397], ["Ga", 0.8333, 0.5, 0.397], ["Ga", 0.0, 0.8333, 0.397], ["Ga", 1.0, 0.3333, 0.397], ["N", 0.0, 0.5, 0.3845], ["N", 0.1667, 0.8333, 0.3845], ["N", 0.0, 0.0, 0.3845], ["N", 0.1667, 0.3333, 0.3845], ["N", 0.3333, 0.6667, 0.3845], ["N", 0.3333, 0.1667, 0.3845], ["N", 0.5, 0.5, 0.3845], ["N", 0.6667, 0.8333, 0.3845], ["N", 0.5, 0.0, 0.3845], ["N", 0.6667, 0.3333, 0.3845], ["N", 0.8333, 0.6667, 0.3845], ["N", 0.8333, 0.1667, 0.3845], ["Ga", 0.0, 0.5, 0.3461], ["Ga", 0.1667, 0.8333, 0.3461], ["Ga", 0.0, 0.0, 0.3461], ["Ga", 0.1667, 0.3333, 0.3461], ["Ga", 0.3333, 0.6667, 0.3461], ["Ga", 0.3333, 0.1667, 0.3461], ["Ga", 0.5, 0.5, 0.3461], ["Ga", 0.6667, 0.8333, 0.3461], ["Ga", 0.5, 0.0, 0.3461], ["Ga", 0.6667, 0.3333, 0.3461], ["Ga", 0.8333, 0.6667, 0.3461], ["Ga", 0.8333, 0.1667, 0.3461], ["N", 0.1667, 0.6667, 0.3336], ["N", 0.3333, 1.0, 0.3336], ["N", 0.1667, 0.1667, 0.3336], ["N", 0.3333, 0.5, 0.3336], ["N", 0.5, 0.8333, 0.3336], ["N", 0.5, 0.3333, 0.3336], ["N", 0.6667, 0.6667, 0.3336], ["N", 0.8333, 1.0, 0.3336], ["N", 0.6667, 0.1667, 0.3336], ["N", 0.8333, 0.5, 0.3336], ["N", 0.0, 0.8333, 0.3336], ["N", 1.0, 0.3333, 0.3336], ["H", 0.3333, 1.0, 0.3136], ["H", 0.1667, 0.1667, 0.3136], ["H", 0.3333, 0.5, 0.3136], ["H", 0.5, 0.8333, 0.3136], ["H", 0.6667, 0.6667, 0.3136], ["H", 0.6667, 0.1667, 0.3136], ["H", 0.8333, 0.5, 0.3136], ["H", 0.0, 0.8333, 0.3136], ["H", 1.0, 0.3333, 0.3136], ["Ga", 0.9999, 0.5013, 0.0026], ["Ga", 0.1629, 0.8313, 0.0003], ["Ga", 0.0211, 0.0035, 0.001], ["Ga", 0.1623, 0.3302, 0.0013], ["Ga", 0.3319, 0.6596, 0.0013], ["Ga", 0.3144, 0.1533, 0.0001], ["Ga", 0.4929, 0.4946, 0.0007], ["Ga", 0.6693, 0.8319, 0.9997], ["Ga", 0.5011, 0.9972, 0.001], ["Ga", 0.6621, 0.3235, 0.0006], ["Ga", 0.83, 0.6617, 0.0005], ["Ga", 0.8382, 0.1655, 0.0003], ["N", 0.1685, 0.6668, 0.0132], ["N", 0.3341, 0.9954, 0.0122], ["N", 0.167, 0.1732, 0.016], ["N", 0.3281, 0.4935, 0.0142], ["N", 0.501, 0.8308, 0.012], ["N", 0.4925, 0.3231, 0.0105], ["N", 0.6638, 0.6625, 0.0119], ["N", 0.8426, 0.999, 0.0108], ["N", 0.6688, 0.1596, 0.0129], ["N", 0.8261, 0.4924, 0.0132], ["N", 0.9963, 0.8277, 0.0136], ["N", 0.9979, 0.3345, 0.0132], ["Ga", 0.1674, 0.6672, 0.0512], ["Ga", 0.3332, 0.9994, 0.0508], ["Ga", 0.1668, 0.1677, 0.0526], ["Ga", 0.3322, 0.4986, 0.0516], ["Ga", 0.5002, 0.833, 0.0508], ["Ga", 0.4985, 0.3316, 0.0502], ["Ga", 0.6667, 0.6663, 0.0506], ["Ga", 0.8354, 0.0001, 0.0502], ["Ga", 0.6674, 0.1658, 0.0512], ["Ga", 0.8322, 0.4991, 0.0512], ["Ga", 0.9996, 0.8328, 0.0513], ["Ga", 0.0002, 0.3335, 0.0513], ["N", 0.0, 0.5, 0.0634], ["N", 0.1667, 0.8333, 0.0634], ["N", 0.0, 0.0, 0.0634], ["N", 0.1667, 0.3333, 0.0634], ["N", 0.3333, 0.6667, 0.0634], ["N", 0.3333, 0.1667, 0.0634], ["N", 0.5, 0.5, 0.0634], ["N", 0.6667, 0.8333, 0.0634], ["N", 0.5, 0.0, 0.0634], ["N", 0.6667, 0.3333, 0.0634], ["N", 0.8333, 0.6667, 0.0634], ["N", 0.8333, 0.1667, 0.0634], ["Ga", 0.0, 0.5, 0.1018], ["Ga", 0.1667, 0.8333, 0.1018], ["Ga", 0.0, 0.0, 0.1018], ["Ga", 0.1667, 0.3333, 0.1018], ["Ga", 0.3333, 0.6667, 0.1018], ["Ga", 0.3333, 0.1667, 0.1018], ["Ga", 0.5, 0.5, 0.1018], ["Ga", 0.6667, 0.8333, 0.1018], ["Ga", 0.5, 0.0, 0.1018], ["Ga", 0.6667, 0.3333, 0.1018], ["Ga", 0.8333, 0.6667, 0.1018], ["Ga", 0.8333, 0.1667, 0.1018], ["N", 0.1667, 0.6667, 0.1143], ["N", 0.3333, 1.0, 0.1143], ["N", 0.1667, 0.1667, 0.1143], ["N", 0.3333, 0.5, 0.1143], ["N", 0.5, 0.8333, 0.1143], ["N", 0.5, 0.3333, 0.1143], ["N", 0.6667, 0.6667, 0.1143], ["N", 0.8333, 1.0, 0.1143], ["N", 0.6667, 0.1667, 0.1143], ["N", 0.8333, 0.5, 0.1143], ["N", 0.0, 0.8333, 0.1143], ["N", 1.0, 0.3333, 0.1143], ["Ga", 0.1667, 0.6667, 0.1526], ["Ga", 0.3333, 1.0, 0.1526], ["Ga", 0.1667, 0.1667, 0.1526], ["Ga", 0.3333, 0.5, 0.1526], ["Ga", 0.5, 0.8333, 0.1526], ["Ga", 0.5, 0.3333, 0.1526], ["Ga", 0.6667, 0.6667, 0.1526], ["Ga", 0.8333, 1.0, 0.1526], ["Ga", 0.6667, 0.1667, 0.1526], ["Ga", 0.8333, 0.5, 0.1526], ["Ga", 0.0, 0.8333, 0.1526], ["Ga", 1.0, 0.3333, 0.1526], ["N", 0.0, 0.5, 0.1652], ["N", 0.1667, 0.8333, 0.1652], ["N", 0.0, 0.0, 0.1652], ["N", 0.1667, 0.3333, 0.1652], ["N", 0.3333, 0.6667, 0.1652], ["N", 0.3333, 0.1667, 0.1652], ["N", 0.5, 0.5, 0.1652], ["N", 0.6667, 0.8333, 0.1652], ["N", 0.5, 0.0, 0.1652], ["N", 0.6667, 0.3333, 0.1652], ["N", 0.8333, 0.6667, 0.1652], ["N", 0.8333, 0.1667, 0.1652], ["Ga", 0.0, 0.5, 0.2035], ["Ga", 0.1667, 0.8333, 0.2035], ["Ga", 0.0, 0.0, 0.2035], ["Ga", 0.1667, 0.3333, 0.2035], ["Ga", 0.3333, 0.6667, 0.2035], ["Ga", 0.3333, 0.1667, 0.2035], ["Ga", 0.5, 0.5, 0.2035], ["Ga", 0.6667, 0.8333, 0.2035], ["Ga", 0.5, 0.0, 0.2035], ["Ga", 0.6667, 0.3333, 0.2035], ["Ga", 0.8333, 0.6667, 0.2035], ["Ga", 0.8333, 0.1667, 0.2035], ["N", 0.1667, 0.6667, 0.2161], ["N", 0.3333, 1.0, 0.2161], ["N", 0.1667, 0.1667, 0.2161], ["N", 0.3333, 0.5, 0.2161], ["N", 0.5, 0.8333, 0.2161], ["N", 0.5, 0.3333, 0.2161], ["N", 0.6667, 0.6667, 0.2161], ["N", 0.8333, 1.0, 0.2161], ["N", 0.6667, 0.1667, 0.2161], ["N", 0.8333, 0.5, 0.2161], ["N", 0.0, 0.8333, 0.2161], ["N", 1.0, 0.3333, 0.2161], ["H", 0.3333, 1.0, 0.236], ["H", 0.1667, 0.1667, 0.236], ["H", 0.3333, 0.5, 0.236], ["H", 0.5, 0.8333, 0.236], ["H", 0.6667, 0.6667, 0.236], ["H", 0.6667, 0.1667, 0.236], ["H", 0.8333, 0.5, 0.236], ["H", 0.0, 0.8333, 0.236], ["H", 1.0, 0.3333, 0.236], ["O", 0.5067, 0.6984, 0.8727], ["O", 0.7372, 0.8717, 0.8643], ["Mg", 0.8569, 0.3509, 0.95], ["O", 0.9545, 0.0226, 0.5849], ["B", 0.2583, 0.6402, 0.6885], ["B", 0.654, 0.8818, 0.9408], ["B", 0.3122, 0.1754, 0.6128], ["B", 0.7758, 0.6311, 0.7503], ["O", 0.6725, 0.2647, 0.7783], ["O", 0.1232, 0.2751, 0.9663], ["O", 0.4512, 0.501, 0.7013], ["Mg", 0.7591, 0.6101, 0.8499], ["O", 0.3698, 0.7624, 0.7731], ["O", 0.1322, 0.859, 0.9105], ["O", 0.1253, 0.8474, 0.6511], ["B", 0.9166, 0.2113, 0.6843], ["O", 0.2839, 0.5845, 0.7099], ["B", 0.5312, 0.5911, 0.7566], ["O", 0.8034, 0.5454, 0.735], ["O", 0.4562, 0.1991, 0.9435], ["O", 0.9704, 0.1232, 0.683], ["B", 0.7232, 0.115, 0.7173], ["O", 0.0582, 0.2071, 0.6401], ["O", 0.4184, 0.5716, 0.7431], ["B", 0.3686, 0.4359, 0.9113], ["O", 0.8091, 0.4667, 0.8338], ["O", 0.7288, 0.1685, 0.8839], ["O", 0.5894, 0.5322, 0.8689], ["B", 0.9994, 0.1929, 0.9547], ["O", 0.9872, 0.1064, 0.9341], ["O", 0.0389, 0.5971, 0.8502], ["O", 0.129, 0.6221, 0.6817], ["O", 0.8505, 0.1164, 0.8532], ["O", 0.3343, 0.6261, 0.9664], ["B", 0.0578, 0.4088, 0.5969], ["O", 0.5101, 0.0236, 0.9628], ["Mg", 0.0244, 0.698, 0.8857], ["B", 0.4956, 0.5646, 0.8739], ["Mg", 0.66, 0.1522, 0.6002], ["O", 0.5588, 0.8118, 0.644], ["O", 0.4274, 0.9999, 0.7671], ["O", 0.9035, 0.6447, 0.5854], ["O", 0.8417, 0.5816, 0.901], ["O", 0.4603, 0.5789, 0.6577], ["B", 0.9165, 0.468, 0.8462], ["B", 0.7148, 0.2216, 0.9066], ["B", 0.835, 0.0063, 0.8683], ["O", 0.5179, 0.5844, 0.7842], ["O", 0.9122, 0.3536, 0.858], ["B", 0.8262, 0.0118, 0.5861], ["O", 0.8747, 0.2563, 0.7674], ["B", 0.8861, 0.0284, 0.9154], ["Mg", 0.3721, 0.6715, 0.9007], ["B", 0.5994, 0.9376, 0.6384], ["O", 0.9612, 0.757, 0.855], ["Mg", 0.2023, 0.7235, 0.6436], ["O", 0.9903, 0.526, 0.9656], ["B", 0.9163, 0.5334, 0.7407], ["O", 0.2287, 0.0422, 0.6226], ["O", 0.8163, 0.1368, 0.5843], ["O", 0.0204, 0.7196, 0.8114], ["B", 0.3483, 0.0592, 0.775], ["B", 0.0068, 0.5897, 0.6962], ["B", 0.5059, 0.3708, 0.6403], ["O", 0.6509, 0.985, 0.7069], ["B", 0.9904, 0.6539, 0.9635], ["O", 0.6518, 0.6259, 0.7447], ["O", 0.8684, 0.6547, 0.9654], ["O", 0.5157, 0.8505, 0.933], ["O", 0.3249, 0.6241, 0.629], ["O", 0.5535, 0.8171, 0.8319], ["B", 0.4787, 0.4998, 0.6756], ["O", 0.3376, 0.9114, 0.9311], ["Mg", 0.1836, 0.9581, 0.9438], ["B", 0.6021, 0.8027, 0.8538], ["B", 0.7392, 0.222, 0.7614], ["O", 0.5826, 0.4935, 0.584], ["O", 0.6504, 0.0657, 0.6341], ["O", 0.928, 0.9659, 0.7956], ["O", 0.4761, 0.0116, 0.5841], ["O", 0.6209, 0.1421, 0.9251], ["O", 0.9444, 0.3055, 0.6645], ["B", 0.5389, 0.8627, 0.7164], ["Mg", 0.2541, 0.5917, 0.7505], ["O", 0.8781, 0.1944, 0.9632], ["O", 0.6901, 0.9048, 0.7789], ["O", 0.8422, 0.2144, 0.7052], ["O", 0.3696, 0.6798, 0.5837], ["Mg", 0.8446, 0.5537, 0.7962], ["O", 0.3552, 0.7233, 0.6703], ["B", 0.8315, 0.2178, 0.864], ["B", 0.983, 0.3924, 0.7678], ["B", 0.1512, 0.9761, 0.6443], ["O", 0.4361, 0.866, 0.7313], ["B", 0.6069, 0.5483, 0.7977], ["O", 0.7023, 0.8878, 0.5853], ["O", 0.1687, 0.0385, 0.9758], ["O", 0.7484, 0.9404, 0.9212], ["B", 0.7543, 0.4599, 0.9104], ["O", 0.9062, 0.5986, 0.6849], ["O", 0.3556, 0.8348, 0.6156], ["Mg", 0.9372, 0.6802, 0.6518], ["O", 0.621, 0.4107, 0.6245], ["O", 0.0042, 0.3733, 0.6214], ["B", 0.3869, 0.5511, 0.9554], ["O", 0.619, 0.4077, 0.9193], ["O", 0.1187, 0.7754, 0.9649], ["O", 0.5255, 0.4139, 0.6659], ["O", 0.6739, 0.2812, 0.9654], ["O", 0.9319, 0.4933, 0.7658], ["B", 0.3548, 0.7096, 0.6079], ["O", 0.8622, 0.7045, 0.77], ["O", 0.2214, 0.8552, 0.5829], ["O", 0.6796, 0.8484, 0.9641], ["O", 0.3634, 0.5332, 0.928], ["O", 0.6767, 0.15, 0.7393], ["O", 0.6636, 0.3245, 0.5857], ["B", 0.5704, 0.1744, 0.9492], ["O", 0.8081, 0.3618, 0.9135], ["B", 0.6175, 0.4102, 0.5973], ["O", 0.9249, 0.0449, 0.8899], ["O", 0.1158, 0.4388, 0.7694], ["O", 0.3745, 0.2777, 0.6319], ["O", 0.0105, 0.6177, 0.624], ["B", 0.0046, 0.2948, 0.6416], ["O", 0.4615, 0.4967, 0.9658], ["B", 0.4257, 0.6783, 0.6512], ["O", 0.3399, 0.1998, 0.587], ["O", 0.2126, 0.9909, 0.7775], ["B", 0.012, 0.7021, 0.8371], ["B", 0.4877, 0.3126, 0.9276], ["B", 0.4103, 0.8779, 0.7577], ["O", 0.0147, 0.5019, 0.5848], ["O", 0.2296, 0.7195, 0.8991], ["O", 0.4293, 0.2053, 0.781], ["B", 0.9742, 0.5945, 0.5988], ["O", 0.1389, 0.3704, 0.5849], ["O", 0.363, 0.4725, 0.886], ["B", 0.4319, 0.6027, 0.7142], ["B", 0.4575, 0.9266, 0.9415], ["B", 0.8107, 0.9369, 0.7869], ["O", 0.6879, 0.6256, 0.8167], ["Mg", 0.0274, 0.866, 0.787], ["B", 0.5668, 0.2948, 0.7812], ["O", 0.0884, 0.0298, 0.6605], ["O", 0.6237, 0.4378, 0.788], ["Mg", 0.517, 0.7716, 0.7959], ["O", 0.5368, 0.7443, 0.7095], ["B", 0.2349, 0.8264, 0.9122], ["B", 0.3484, 0.907, 0.5933], ["O", 0.3751, 0.3244, 0.92], ["O", 0.0178, 0.5594, 0.7227], ["B", 0.0418, 0.121, 0.6609]]}, "structure_after_r2scan": {"lattice_angstrom": [[9.567, 5.524, 0.0], [-9.567, 5.524, 0.0], [0.0, 0.0, 51.045]], "sites_fractional": [["Ga", 0.0005, 0.5018, 0.549], ["Ga", 0.1702, 0.8365, 0.5497], ["Ga", 0.9947, 0.0022, 0.5503], ["Ga", 0.1652, 0.3381, 0.5507], ["Ga", 0.3359, 0.6659, 0.5478], ["Ga", 0.3319, 0.1707, 0.5502], ["Ga", 0.5101, 0.4987, 0.5512], ["Ga", 0.6664, 0.8358, 0.5499], ["Ga", 0.4953, 0.9991, 0.5478], ["Ga", 0.6641, 0.3331, 0.5483], ["Ga", 0.8385, 0.6637, 0.5525], ["Ga", 0.8329, 0.1666, 0.5476], ["N", 0.1671, 0.6667, 0.5369], ["N", 0.3319, 0.0051, 0.5364], ["N", 0.1636, 0.1695, 0.5383], ["N", 0.3394, 0.4977, 0.5379], ["N", 0.5008, 0.8355, 0.5362], ["N", 0.4987, 0.3312, 0.536], ["N", 0.6736, 0.6709, 0.5386], ["N", 0.8311, 0.0008, 0.5351], ["N", 0.6645, 0.1659, 0.537], ["N", 0.833, 0.4982, 0.537], ["N", 0.0016, 0.836, 0.5388], ["N", 0.9981, 0.3352, 0.5367], ["Ga", 0.1667, 0.6668, 0.4988], ["Ga", 0.3329, 0.0013, 0.4987], ["Ga", 0.166, 0.167, 0.4997], ["Ga", 0.3347, 0.4987, 0.4994], ["Ga", 0.5011, 0.8339, 0.4985], ["Ga", 0.4993, 0.3331, 0.4987], ["Ga", 0.6681, 0.6674, 0.4999], ["Ga", 0.833, 0.9996, 0.4982], ["Ga", 0.6664, 0.1667, 0.4986], ["Ga", 0.8333, 0.5003, 0.4989], ["Ga", 0.9997, 0.8337, 0.4999], ["Ga", 0.0, 0.3337, 0.4986], ["N", 0.0, 0.5, 0.4862], ["N", 0.1667, 0.8333, 0.4862], ["N", 0.0, 0.0, 0.4862], ["N", 0.1667, 0.3333, 0.4862], ["N", 0.3333, 0.6667, 0.4862], ["N", 0.3333, 0.1667, 0.4862], ["N", 0.5, 0.5, 0.4862], ["N", 0.6667, 0.8333, 0.4862], ["N", 0.5, 0.0, 0.4862], ["N", 0.6667, 0.3333, 0.4862], ["N", 0.8333, 0.6667, 0.4862], ["N", 0.8333, 0.1667, 0.4862], ["Ga", 0.0, 0.5, 0.4479], ["Ga", 0.1667, 0.8333, 0.4479], ["Ga", 0.0, 0.0, 0.4479], ["Ga", 0.1667, 0.3333, 0.4479], ["Ga", 0.3333, 0.6667, 0.4479], ["Ga", 0.3333, 0.1667, 0.4479], ["Ga", 0.5, 0.5, 0.4479], ["Ga", 0.6667, 0.8333, 0.4479], ["Ga", 0.5, 0.0, 0.4479], ["Ga", 0.6667, 0.3333, 0.4479], ["Ga", 0.8333, 0.6667, 0.4479], ["Ga", 0.8333, 0.1667, 0.4479], ["N", 0.1667, 0.6667, 0.4354], ["N", 0.3333, 1.0, 0.4354], ["N", 0.1667, 0.1667, 0.4354], ["N", 0.3333, 0.5, 0.4354], ["N", 0.5, 0.8333, 0.4354], ["N", 0.5, 0.3333, 0.4354], ["N", 0.6667, 0.6667, 0.4354], ["N", 0.8333, 1.0, 0.4354], ["N", 0.6667, 0.1667, 0.4354], ["N", 0.8333, 0.5, 0.4354], ["N", 0.0, 0.8333, 0.4354], ["N", 1.0, 0.3333, 0.4354], ["Ga", 0.1667, 0.6667, 0.397], ["Ga", 0.3333, 1.0, 0.397], ["Ga", 0.1667, 0.1667, 0.397], ["Ga", 0.3333, 0.5, 0.397], ["Ga", 0.5, 0.8333, 0.397], ["Ga", 0.5, 0.3333, 0.397], ["Ga", 0.6667, 0.6667, 0.397], ["Ga", 0.8333, 1.0, 0.397], ["Ga", 0.6667, 0.1667, 0.397], ["Ga", 0.8333, 0.5, 0.397], ["Ga", 0.0, 0.8333, 0.397], ["Ga", 1.0, 0.3333, 0.397], ["N", 0.0, 0.5, 0.3845], ["N", 0.1667, 0.8333, 0.3845], ["N", 0.0, 0.0, 0.3845], ["N", 0.1667, 0.3333, 0.3845], ["N", 0.3333, 0.6667, 0.3845], ["N", 0.3333, 0.1667, 0.3845], ["N", 0.5, 0.5, 0.3845], ["N", 0.6667, 0.8333, 0.3845], ["N", 0.5, 0.0, 0.3845], ["N", 0.6667, 0.3333, 0.3845], ["N", 0.8333, 0.6667, 0.3845], ["N", 0.8333, 0.1667, 0.3845], ["Ga", 0.0, 0.5, 0.3461], ["Ga", 0.1667, 0.8333, 0.3461], ["Ga", 0.0, 0.0, 0.3461], ["Ga", 0.1667, 0.3333, 0.3461], ["Ga", 0.3333, 0.6667, 0.3461], ["Ga", 0.3333, 0.1667, 0.3461], ["Ga", 0.5, 0.5, 0.3461], ["Ga", 0.6667, 0.8333, 0.3461], ["Ga", 0.5, 0.0, 0.3461], ["Ga", 0.6667, 0.3333, 0.3461], ["Ga", 0.8333, 0.6667, 0.3461], ["Ga", 0.8333, 0.1667, 0.3461], ["N", 0.1667, 0.6667, 0.3336], ["N", 0.3333, 1.0, 0.3336], ["N", 0.1667, 0.1667, 0.3336], ["N", 0.3333, 0.5, 0.3336], ["N", 0.5, 0.8333, 0.3336], ["N", 0.5, 0.3333, 0.3336], ["N", 0.6667, 0.6667, 0.3336], ["N", 0.8333, 1.0, 0.3336], ["N", 0.6667, 0.1667, 0.3336], ["N", 0.8333, 0.5, 0.3336], ["N", 0.0, 0.8333, 0.3336], ["N", 1.0, 0.3333, 0.3336], ["H", 0.3333, 1.0, 0.3136], ["H", 0.1667, 0.1667, 0.3136], ["H", 0.3333, 0.5, 0.3136], ["H", 0.5, 0.8333, 0.3136], ["H", 0.6667, 0.6667, 0.3136], ["H", 0.6667, 0.1667, 0.3136], ["H", 0.8333, 0.5, 0.3136], ["H", 0.0, 0.8333, 0.3136], ["H", 1.0, 0.3333, 0.3136], ["Ga", 0.9998, 0.5026, 0.002], ["Ga", 0.1632, 0.8322, 0.0003], ["Ga", 0.0204, 0.005, 0.0006], ["Ga", 0.1617, 0.3312, 0.0008], ["Ga", 0.3313, 0.661, 0.0005], ["Ga", 0.3132, 0.1552, 0.9993], ["Ga", 0.4922, 0.4974, 0.9993], ["Ga", 0.67, 0.8343, 0.9991], ["Ga", 0.5006, 0.9998, 0.0008], ["Ga", 0.6619, 0.3261, 0.0003], ["Ga", 0.8303, 0.6642, 0.0001], ["Ga", 0.8381, 0.1676, 0.9998], ["N", 0.1683, 0.6675, 0.0131], ["N", 0.3331, 0.9977, 0.0121], ["N", 0.1667, 0.1748, 0.0158], ["N", 0.3282, 0.4952, 0.0137], ["N", 0.5008, 0.8326, 0.0115], ["N", 0.4918, 0.3259, 0.01], ["N", 0.6635, 0.6641, 0.0114], ["N", 0.8427, 0.0015, 0.0108], ["N", 0.6689, 0.1619, 0.0128], ["N", 0.8266, 0.4946, 0.013], ["N", 0.997, 0.8297, 0.0135], ["N", 0.9977, 0.3362, 0.013], ["Ga", 0.1674, 0.6671, 0.0511], ["Ga", 0.333, 0.9998, 0.0508], ["Ga", 0.1668, 0.168, 0.0524], ["Ga", 0.3322, 0.4987, 0.0512], ["Ga", 0.5001, 0.8331, 0.0505], ["Ga", 0.498, 0.3321, 0.0499], ["Ga", 0.6664, 0.6663, 0.0503], ["Ga", 0.8355, 0.0006, 0.0501], ["Ga", 0.6675, 0.1661, 0.051], ["Ga", 0.8323, 0.4994, 0.051], ["Ga", 0.9995, 0.833, 0.0512], ["Ga", 0.0002, 0.3337, 0.0512], ["N", 0.0, 0.5, 0.0634], ["N", 0.1667, 0.8333, 0.0634], ["N", 0.0, 0.0, 0.0634], ["N", 0.1667, 0.3333, 0.0634], ["N", 0.3333, 0.6667, 0.0634], ["N", 0.3333, 0.1667, 0.0634], ["N", 0.5, 0.5, 0.0634], ["N", 0.6667, 0.8333, 0.0634], ["N", 0.5, 0.0, 0.0634], ["N", 0.6667, 0.3333, 0.0634], ["N", 0.8333, 0.6667, 0.0634], ["N", 0.8333, 0.1667, 0.0634], ["Ga", 0.0, 0.5, 0.1018], ["Ga", 0.1667, 0.8333, 0.1018], ["Ga", 0.0, 0.0, 0.1018], ["Ga", 0.1667, 0.3333, 0.1018], ["Ga", 0.3333, 0.6667, 0.1018], ["Ga", 0.3333, 0.1667, 0.1018], ["Ga", 0.5, 0.5, 0.1018], ["Ga", 0.6667, 0.8333, 0.1018], ["Ga", 0.5, 0.0, 0.1018], ["Ga", 0.6667, 0.3333, 0.1018], ["Ga", 0.8333, 0.6667, 0.1018], ["Ga", 0.8333, 0.1667, 0.1018], ["N", 0.1667, 0.6667, 0.1143], ["N", 0.3333, 1.0, 0.1143], ["N", 0.1667, 0.1667, 0.1143], ["N", 0.3333, 0.5, 0.1143], ["N", 0.5, 0.8333, 0.1143], ["N", 0.5, 0.3333, 0.1143], ["N", 0.6667, 0.6667, 0.1143], ["N", 0.8333, 1.0, 0.1143], ["N", 0.6667, 0.1667, 0.1143], ["N", 0.8333, 0.5, 0.1143], ["N", 0.0, 0.8333, 0.1143], ["N", 1.0, 0.3333, 0.1143], ["Ga", 0.1667, 0.6667, 0.1526], ["Ga", 0.3333, 1.0, 0.1526], ["Ga", 0.1667, 0.1667, 0.1526], ["Ga", 0.3333, 0.5, 0.1526], ["Ga", 0.5, 0.8333, 0.1526], ["Ga", 0.5, 0.3333, 0.1526], ["Ga", 0.6667, 0.6667, 0.1526], ["Ga", 0.8333, 1.0, 0.1526], ["Ga", 0.6667, 0.1667, 0.1526], ["Ga", 0.8333, 0.5, 0.1526], ["Ga", 0.0, 0.8333, 0.1526], ["Ga", 1.0, 0.3333, 0.1526], ["N", 0.0, 0.5, 0.1652], ["N", 0.1667, 0.8333, 0.1652], ["N", 0.0, 0.0, 0.1652], ["N", 0.1667, 0.3333, 0.1652], ["N", 0.3333, 0.6667, 0.1652], ["N", 0.3333, 0.1667, 0.1652], ["N", 0.5, 0.5, 0.1652], ["N", 0.6667, 0.8333, 0.1652], ["N", 0.5, 0.0, 0.1652], ["N", 0.6667, 0.3333, 0.1652], ["N", 0.8333, 0.6667, 0.1652], ["N", 0.8333, 0.1667, 0.1652], ["Ga", 0.0, 0.5, 0.2035], ["Ga", 0.1667, 0.8333, 0.2035], ["Ga", 0.0, 0.0, 0.2035], ["Ga", 0.1667, 0.3333, 0.2035], ["Ga", 0.3333, 0.6667, 0.2035], ["Ga", 0.3333, 0.1667, 0.2035], ["Ga", 0.5, 0.5, 0.2035], ["Ga", 0.6667, 0.8333, 0.2035], ["Ga", 0.5, 0.0, 0.2035], ["Ga", 0.6667, 0.3333, 0.2035], ["Ga", 0.8333, 0.6667, 0.2035], ["Ga", 0.8333, 0.1667, 0.2035], ["N", 0.1667, 0.6667, 0.2161], ["N", 0.3333, 1.0, 0.2161], ["N", 0.1667, 0.1667, 0.2161], ["N", 0.3333, 0.5, 0.2161], ["N", 0.5, 0.8333, 0.2161], ["N", 0.5, 0.3333, 0.2161], ["N", 0.6667, 0.6667, 0.2161], ["N", 0.8333, 1.0, 0.2161], ["N", 0.6667, 0.1667, 0.2161], ["N", 0.8333, 0.5, 0.2161], ["N", 0.0, 0.8333, 0.2161], ["N", 1.0, 0.3333, 0.2161], ["H", 0.3333, 1.0, 0.236], ["H", 0.1667, 0.1667, 0.236], ["H", 0.3333, 0.5, 0.236], ["H", 0.5, 0.8333, 0.236], ["H", 0.6667, 0.6667, 0.236], ["H", 0.6667, 0.1667, 0.236], ["H", 0.8333, 0.5, 0.236], ["H", 0.0, 0.8333, 0.236], ["H", 1.0, 0.3333, 0.236], ["O", 0.4852, 0.6764, 0.8694], ["O", 0.7186, 0.8573, 0.8648], ["Mg", 0.8533, 0.3548, 0.9491], ["O", 0.948, 0.0206, 0.584], ["B", 0.2661, 0.6356, 0.6854], ["B", 0.6589, 0.8929, 0.9416], ["B", 0.2979, 0.1833, 0.6092], ["B", 0.7797, 0.6387, 0.7503], ["O", 0.6759, 0.2696, 0.7777], ["O", 0.1239, 0.2808, 0.9657], ["O", 0.4437, 0.4946, 0.7001], ["Mg", 0.7432, 0.5993, 0.8506], ["O", 0.3759, 0.7763, 0.7714], ["O", 0.1292, 0.8604, 0.9107], ["O", 0.163, 0.8834, 0.6462], ["B", 0.9248, 0.1993, 0.6833], ["O", 0.2912, 0.5913, 0.7081], ["B", 0.5325, 0.5928, 0.7555], ["O", 0.8249, 0.5714, 0.7337], ["O", 0.448, 0.2029, 0.9451], ["O", 0.9236, 0.0783, 0.6755], ["B", 0.7462, 0.1152, 0.7188], ["O", 0.0324, 0.1853, 0.6352], ["O", 0.4213, 0.5771, 0.7419], ["B", 0.3533, 0.4282, 0.9109], ["O", 0.8006, 0.4623, 0.8337], ["O", 0.7121, 0.1681, 0.8837], ["O", 0.5706, 0.5103, 0.8695], ["B", 0.0005, 0.203, 0.9535], ["O", 0.9917, 0.1312, 0.9307], ["O", 0.0259, 0.5892, 0.8519], ["O", 0.1519, 0.6544, 0.6813], ["O", 0.8184, 0.0994, 0.8527], ["O", 0.3266, 0.6266, 0.9654], ["B", 0.0754, 0.425, 0.599], ["O", 0.5027, 0.0282, 0.9631], ["Mg", 0.0124, 0.7011, 0.8865], ["B", 0.4778, 0.5457, 0.8727], ["Mg", 0.6531, 0.1483, 0.6007], ["O", 0.5784, 0.8468, 0.6536], ["O", 0.4264, 0.0114, 0.7619], ["O", 0.909, 0.6493, 0.5848], ["O", 0.8283, 0.5852, 0.9015], ["O", 0.5386, 0.619, 0.6606], ["B", 0.9048, 0.4607, 0.847], ["B", 0.7015, 0.2234, 0.9063], ["B", 0.8137, 0.9946, 0.8678], ["O", 0.518, 0.5866, 0.7829], ["O", 0.8993, 0.3422, 0.857], ["B", 0.8207, 0.0104, 0.586], ["O", 0.8865, 0.2699, 0.77], ["B", 0.8845, 0.0418, 0.914], ["Mg", 0.3321, 0.6358, 0.8941], ["B", 0.6137, 0.9647, 0.6443], ["O", 0.9471, 0.7496, 0.8548], ["Mg", 0.2013, 0.7277, 0.643], ["O", 0.9894, 0.5289, 0.965], ["B", 0.9366, 0.5592, 0.7402], ["O", 0.1888, 0.0528, 0.6141], ["O", 0.8107, 0.1356, 0.5844], ["O", 0.0154, 0.7097, 0.8122], ["B", 0.3499, 0.059, 0.7758], ["B", 0.0416, 0.6421, 0.6973], ["B", 0.4856, 0.3556, 0.6395], ["O", 0.6744, 0.9839, 0.7092], ["B", 0.9919, 0.6584, 0.9633], ["O", 0.6515, 0.6212, 0.7435], ["O", 0.8705, 0.6601, 0.965], ["O", 0.5202, 0.8582, 0.9354], ["O", 0.4388, 0.6515, 0.6239], ["O", 0.5433, 0.8171, 0.8312], ["B", 0.4949, 0.5037, 0.6758], ["O", 0.3374, 0.9119, 0.93], ["Mg", 0.1896, 0.9647, 0.9434], ["B", 0.5866, 0.791, 0.8527], ["B", 0.7518, 0.2299, 0.7624], ["O", 0.5927, 0.4958, 0.5826], ["O", 0.6557, 0.086, 0.6359], ["O", 0.9296, 0.9654, 0.798], ["O", 0.4738, 0.9976, 0.5848], ["O", 0.6079, 0.145, 0.9249], ["O", 0.9918, 0.3163, 0.6675], ["B", 0.5529, 0.8637, 0.7162], ["Mg", 0.2597, 0.6079, 0.7479], ["O", 0.8783, 0.2004, 0.9628], ["O", 0.6948, 0.9059, 0.7797], ["O", 0.8646, 0.2111, 0.7056], ["O", 0.3712, 0.6728, 0.582], ["Mg", 0.8417, 0.5491, 0.7957], ["O", 0.3417, 0.6717, 0.6628], ["B", 0.8118, 0.2083, 0.8635], ["B", 0.9934, 0.4063, 0.7676], ["B", 0.1309, 0.9736, 0.6356], ["O", 0.4478, 0.8715, 0.7293], ["B", 0.5999, 0.5467, 0.7978], ["O", 0.6963, 0.8869, 0.5849], ["O", 0.1661, 0.0429, 0.9749], ["O", 0.7497, 0.9605, 0.9219], ["B", 0.742, 0.4632, 0.911], ["O", 0.9521, 0.6726, 0.6871], ["O", 0.3596, 0.8138, 0.6159], ["Mg", 0.9583, 0.7426, 0.6533], ["O", 0.5978, 0.3896, 0.6235], ["O", 0.0598, 0.4114, 0.6257], ["B", 0.3802, 0.5536, 0.954], ["O", 0.6077, 0.4109, 0.9203], ["O", 0.1208, 0.7794, 0.9647], ["O", 0.5032, 0.3932, 0.6652], ["O", 0.6715, 0.2852, 0.9651], ["O", 0.9378, 0.5028, 0.7644], ["B", 0.3945, 0.7107, 0.6069], ["O", 0.8551, 0.7054, 0.7716], ["O", 0.2215, 0.8415, 0.584], ["O", 0.6928, 0.8547, 0.9638], ["O", 0.3499, 0.5297, 0.9266], ["O", 0.6994, 0.1554, 0.7401], ["O", 0.6586, 0.3176, 0.5851], ["B", 0.5632, 0.1776, 0.9496], ["O", 0.7956, 0.3641, 0.9129], ["B", 0.6091, 0.4011, 0.5966], ["O", 0.9124, 0.0405, 0.8882], ["O", 0.1267, 0.4542, 0.7674], ["O", 0.3521, 0.2691, 0.6308], ["O", 0.0049, 0.6346, 0.6261], ["B", 0.0305, 0.3044, 0.6426], ["O", 0.4598, 0.504, 0.9643], ["B", 0.4737, 0.6893, 0.6508], ["O", 0.3519, 0.2211, 0.5849], ["O", 0.2163, 0.9848, 0.7808], ["B", 0.0005, 0.6931, 0.8378], ["B", 0.4777, 0.3147, 0.9288], ["B", 0.4172, 0.8889, 0.7552], ["O", 0.0178, 0.5069, 0.5876], ["O", 0.2179, 0.715, 0.8988], ["O", 0.4316, 0.2034, 0.7832], ["B", 0.9746, 0.6039, 0.6007], ["O", 0.1387, 0.3735, 0.5847], ["O", 0.3411, 0.4556, 0.885], ["B", 0.4338, 0.6028, 0.713], ["B", 0.4566, 0.9302, 0.9417], ["B", 0.8129, 0.9365, 0.7889], ["O", 0.6682, 0.6187, 0.8184], ["Mg", 0.0279, 0.864, 0.7895], ["B", 0.5685, 0.2957, 0.7821], ["O", 0.006, 0.9632, 0.6472], ["O", 0.6221, 0.4389, 0.788], ["Mg", 0.5149, 0.7736, 0.7949], ["O", 0.5416, 0.7435, 0.7077], ["B", 0.2301, 0.8247, 0.912], ["B", 0.3485, 0.8878, 0.5941], ["O", 0.3635, 0.3199, 0.92], ["O", 0.0464, 0.5979, 0.7232], ["B", 0.987, 0.0757, 0.6525]]}, "definitions": "The barrier for holes is the channel's valence edge less the insulator's, and that for electrons is the insulator's conduction edge less the channel's. By our own rule, the glass's valence edge passes over one filled level for every 20 anions, which in oxides usually puts it 0.2 to 0.7 eV under the highest, and with nitrogen can put it further. Its conduction edge passes over up to as many empty levels that are spread over fewer than ten atoms.", "run_times": ["r²SCAN and HSE06 on the channel's crystal (4 atoms): 11 s on 16 vCPUs (Intel Xeon).", "melt, quench and vibrations of the glass with PET-MAD, 6 runs (132 atoms): 3,527 to 3,620 s each on 4 vCPUs (AMD EPYC).", "r²SCAN relaxation of the glass in the DFT code, 6 runs (132 atoms): 134 to 739 s each on 16 vCPUs (AMD EPYC, Intel Xeon).", "levels of the glass in the DFT code, once with HSE06 and twice with dielectric-dependent PBE0, 6 runs (132 atoms): 233 to 580 s each on 16 vCPUs (AMD EPYC, Intel Xeon).", "melt and quench of the insulator on the channel with PET-MAD, 10 runs (321 atoms): 1,649 to 3,174 s each on 16 vCPUs (AMD EPYC, Intel Xeon).", "r²SCAN relaxation of the stack in the DFT code, 10 runs (411 atoms): 580 to 1,774 s each on 16 vCPUs (Intel Xeon)."]}